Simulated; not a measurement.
{"material": "amorphous Mg₀.₆Hf₀.₄O₁.₄ on monolayer WS₂", "family": "amorphous insulators on monolayer channels", "design": {"channel": "WS2", "host": "Mg", "guest": "Hf", "share": 0.4, "nitrogen": 0}, "what": "one periodic stack of amorphous Mg₀.₆Hf₀.₄O₁.₄ and monolayer WS₂, with two interfaces", "formula": "Hf21Mg31W12H8O77S24", "method": "A stack is periodic, with one perfect trigonal prismatic sheet of 12 formula units between the two faces of a film of the insulator. The film was melted and quenched alone by the learned potential PET-MAD, with every mass set to 25 u, and four hydrogens on each face, which extra anions balance (two H₂O in an oxide). Restraints kept it within 21 Å, the anions apart, and each hydrogen on an anion near its face. That potential, with D3's dispersion, laid the sheet on the film and set the stack's height. Then r²SCAN+rVV10 relaxed its atoms for up to about eight steps at Γ, and r²SCAN at one other k-point lined up the sheet and the film's middle by the potentials at their atoms. The insulator's edges are medians over 6 cells of the glass alone, which PET-MAD quenched and r²SCAN relaxed. They are from PBE0 with 1/ε∞ of exact exchange, in one snapshot of PET-MAD's zero-point and 300 K vibrations. The sheet is cut from the 2H crystal, as r²SCAN+rVV10 relaxes that. Its edges are the free sheet's in HSE06, each moved as spin–orbit coupling moves r²SCAN's. The code is our DFT code, but for the crystal, the spin–orbit shifts and the glass's ε∞, which are VASP's.", "check_against_measurements": {"summary": "This method failed its check, against 20 barriers for holes by photoemission on MoS₂ and WS₂ of one or more layers. A change of insulator was 1.31 eV off (root mean square), where 0.5 was allowed and predicting no change gives 1.28. The values were 1.0 eV off, and the worst, one each of TiO₂ and ZnO, 2.5 eV. Three changes of channel on silica were 0.95 eV off, against 0.57. Six conduction edges by internal photoemission were from 0.4 eV too low to 1.4 eV too high. These figures are from before hydrogen was tethered to the anions in the melt. The channel's gap, which the barrier for electrons subtracts, is unchecked, as are the density, the permittivity and the bonds.", "properties": {}}, "caveats": ["The barriers rest on the dipoles of the film's faces, which the potential and the assumed amount of hydrogen set, and the standard errors leave that out. The potential feels no long-range field, and nothing keeps a film unpolarised. So a stack's barriers are for the film's middle, between faces whose own can differ by 2 eV. An insulator that is grown on a sheet may meet it quite differently, and its screening of the sheet's gap isn't included.", "A stack has a gap if r²SCAN gives it over 0.3 eV at its one k-point. The others are averaged in, and the mean is unsound if they are the majority.", "By our own rule, a cell is partly crystallised if its cations' strongest Bragg peak is over half a perfect crystal's. Glassy ones have 0.15 to 0.4 of it, and some lie between.", "The hybrid's gaps of these glasses can miss those of real films by about 2 eV either way. Silica's is 9.9 eV against a measured 8.9 (Afanas'ev and Stesmans, 2000).", "The quick quench leaves defects in some films, such as molecules of water, or silicon with under four anions."], "this_stack": {"electron_barrier_ev": 2.173, "hole_barrier_ev": 1.945, "r2scan_gap_at_one_k_point_ev": 2.153}, "mean_of_all_stacks": {"electron_barrier_ev": 2.635, "hole_barrier_ev": 1.485, "percent_with_a_gap": 100.0}, "partly_crystallised": false, "strongest_bragg_peak_of_the_cations": 0.328, "closest_pair_across_without_hydrogen": {"atoms": "S–O", "angstrom": 2.82}, "hydrogens_on_no_anion": 0, "oxygens_with_two_or_more_hydrogens": 0, "quench_ps": 15.0, "structure_from_learned_potential": {"lattice_angstrom": [[10.97, 0.0, 0.0], [-5.485, 9.5, 0.0], [0.0, 0.0, 25.446]], "sites_fractional": [["W", 0.1527, 0.66, 0.0615], ["S", 0.8205, 0.3266, 1.0], ["S", 0.8202, 0.3285, 0.123], ["W", 0.3208, 0.9947, 0.0614], ["S", 0.9871, 0.6612, 0.9998], ["S", 0.985, 0.6596, 0.122], ["W", 0.1533, 0.1612, 0.0622], ["S", 0.8205, 0.8282, 0.0001], ["S", 0.8202, 0.8272, 0.123], ["W", 0.318, 0.4922, 0.0619], ["S", 0.9872, 0.1609, 0.0006], ["S", 0.9868, 0.1612, 0.1234], ["W", 0.4875, 0.8293, 0.0614], ["S", 0.1534, 0.4937, 0.0003], ["S", 0.1535, 0.4954, 0.1233], ["W", 0.4865, 0.3274, 0.0616], ["S", 0.1534, 0.9947, 0.0009], ["S", 0.1532, 0.993, 0.1228], ["W", 0.6552, 0.6609, 0.0613], ["S", 0.3192, 0.3268, 0.0005], ["S", 0.3199, 0.3276, 0.1234], ["W", 0.8199, 0.9942, 0.0618], ["S", 0.4856, 0.6603, 0.0016], ["S", 0.4878, 0.6605, 0.1216], ["W", 0.6538, 0.1609, 0.0617], ["S", 0.3201, 0.8276, 0.0], ["S", 0.3193, 0.8277, 0.1219], ["W", 0.8192, 0.4932, 0.0608], ["S", 0.487, 0.1609, 0.0002], ["S", 0.4866, 0.1609, 0.1228], ["W", 0.9858, 0.8266, 0.0615], ["S", 0.6526, 0.4941, 0.9995], ["S", 0.6539, 0.4946, 0.1226], ["W", 0.9867, 0.3276, 0.0619], ["S", 0.6538, 0.9944, 0.0002], ["S", 0.6529, 0.9941, 0.1232], ["O", 0.0747, 0.5576, 0.7612], ["Hf", 0.5127, 0.6521, 0.4408], ["Hf", 0.197, 0.4534, 0.5029], ["Mg", 0.2956, 0.8019, 0.5718], ["O", 0.4087, 0.0165, 0.2445], ["Mg", 0.1368, 0.1199, 0.458], ["O", 0.3508, 0.6562, 0.7128], ["O", 0.8477, 0.3362, 0.5746], ["Mg", 0.2794, 0.7239, 0.3905], ["O", 0.9847, 0.0589, 0.7773], ["Mg", 0.5625, 0.3411, 0.414], ["O", 0.5813, 0.6928, 0.8871], ["O", 0.4177, 0.5526, 0.5167], ["Mg", 0.8906, 0.375, 0.7638], ["O", 0.9431, 0.9166, 0.5859], ["Mg", 0.6976, 0.3779, 0.5353], ["O", 0.1582, 0.8036, 0.6938], ["O", 0.6808, 0.9104, 0.703], ["Mg", 0.8165, 0.8852, 0.7539], ["O", 0.1335, 0.7376, 0.2152], ["O", 0.4379, 0.9516, 0.7347], ["O", 0.4705, 0.2321, 0.6933], ["Mg", 0.2521, 0.3765, 0.3988], ["O", 0.259, 0.3145, 0.4776], ["Mg", 0.6653, 0.5606, 0.3465], ["O", 0.3938, 0.0119, 0.6202], ["Hf", 0.8763, 0.1975, 0.5271], ["O", 0.229, 0.3728, 0.3198], ["O", 0.7771, 0.482, 0.4003], ["Hf", 0.5944, 0.9719, 0.3538], ["O", 0.5666, 0.51, 0.7032], ["Mg", 0.561, 0.2309, 0.6251], ["Hf", 0.5404, 0.6826, 0.6979], ["O", 0.8773, 0.2161, 0.7255], ["O", 0.9778, 0.9319, 0.337], ["Mg", 0.5854, 0.0188, 0.5964], ["Hf", 0.2618, 0.7328, 0.7638], ["O", 0.976, 0.0919, 0.5055], ["O", 0.8019, 0.4754, 0.7221], ["O", 0.2137, 0.0645, 0.7501], ["O", 0.9511, 0.118, 0.2694], ["Mg", 0.4282, 0.3776, 0.5226], ["O", 0.1124, 0.7666, 0.3141], ["O", 0.2322, 0.3254, 0.6936], ["O", 0.7872, 0.01, 0.377], ["O", 0.4102, 0.5503, 0.6303], ["Hf", 0.0273, 0.8416, 0.636], ["O", 0.077, 0.1844, 0.3971], ["O", 0.1783, 0.9783, 0.4254], ["Hf", 0.5355, 0.6909, 0.5728], ["O", 0.1849, 0.8427, 0.8136], ["O", 0.3782, 0.9339, 0.3422], ["Hf", 0.2819, 0.8033, 0.2647], ["O", 0.4984, 0.8443, 0.4238], ["Hf", 0.6825, 0.6557, 0.8335], ["O", 0.6094, 0.8486, 0.3026], ["O", 0.6108, 0.4139, 0.5993], ["Hf", 0.5314, 0.0311, 0.4734], ["O", 0.7559, 0.0207, 0.5724], ["O", 0.921, 0.8159, 0.4684], ["O", 0.3318, 0.2515, 0.5822], ["O", 0.5647, 0.3332, 0.3334], ["O", 0.5322, 0.5415, 0.2835], ["Mg", 0.8675, 0.8905, 0.4033], ["O", 0.1531, 0.0569, 0.8785], ["Mg", 0.9027, 0.2725, 0.6472], ["O", 0.2758, 0.1359, 0.3173], ["O", 0.9507, 0.3826, 0.3715], ["Mg", 0.1018, 0.1668, 0.3206], ["Mg", 0.9559, 0.4995, 0.4336], ["Mg", 0.7743, 0.608, 0.4592], ["O", 0.1735, 0.0348, 0.5235], ["Mg", 0.9728, 0.632, 0.2601], ["O", 0.7461, 0.1294, 0.4659], ["Hf", 0.1135, 0.8341, 0.4848], ["Hf", 0.6641, 0.0838, 0.7249], ["Mg", 0.1063, 0.4572, 0.3138], ["O", 0.1736, 0.0533, 0.6481], ["O", 0.8826, 0.7974, 0.8175], ["O", 0.3901, 0.7193, 0.225], ["Hf", 0.9955, 0.5512, 0.5764], ["O", 0.4637, 0.4686, 0.3943], ["Mg", 0.2247, 0.4898, 0.6659], ["Mg", 0.4061, 0.366, 0.6502], ["O", 0.5091, 0.1419, 0.424], ["Mg", 0.9979, 0.5936, 0.6968], ["O", 0.598, 0.4309, 0.4845], ["O", 0.354, 0.7247, 0.8266], ["Mg", 0.4475, 0.6579, 0.2857], ["O", 0.6152, 0.4596, 0.8174], ["O", 0.6522, 0.7576, 0.5044], ["O", 0.6683, 0.1619, 0.3224], ["O", 0.6775, 0.7283, 0.631], ["O", 0.4723, 0.8198, 0.5882], ["O", 0.948, 0.443, 0.2732], ["Mg", 0.7145, 0.5645, 0.6475], ["Mg", 0.8195, 0.9484, 0.3041], ["Hf", 0.6117, 0.3722, 0.7492], ["O", 0.6945, 0.7045, 0.402], ["O", 0.3355, 0.9155, 0.5072], ["Hf", 0.322, 0.0164, 0.6949], ["Mg", 0.8442, 0.8959, 0.5206], ["Hf", 0.1654, 0.9443, 0.3495], ["O", 0.1177, 0.6985, 0.4339], ["O", 0.0459, 0.4811, 0.6484], ["O", 0.2901, 0.563, 0.4308], ["Mg", 0.91, 0.205, 0.4074], ["O", 0.1881, 0.5996, 0.5504], ["Mg", 0.3997, 0.3561, 0.317], ["Hf", 0.0866, 0.1316, 0.7073], ["Hf", 0.0838, 0.9647, 0.813], ["O", 0.6715, 0.2332, 0.7747], ["Hf", 0.1128, 0.138, 0.5761], ["O", 0.9086, 0.6275, 0.6334], ["O", 0.9802, 0.1372, 0.6422], ["O", 0.0931, 0.3119, 0.5637], ["O", 0.922, 0.881, 0.6928], ["O", 0.6273, 0.7207, 0.7722], ["O", 1.0, 0.3649, 0.4737], ["Mg", 0.4689, 0.1355, 0.3108], ["O", 0.5656, 0.1559, 0.5427], ["O", 0.7954, 0.5615, 0.2946], ["Mg", 0.8135, 0.9416, 0.6368], ["Hf", 0.7928, 0.3863, 0.3264], ["O", 0.6758, 0.1559, 0.654], ["O", 0.2812, 0.6525, 0.3184], ["Mg", 0.3515, 0.0804, 0.5539], ["O", 0.1065, 0.7806, 0.57], ["O", 0.8896, 0.5514, 0.5101], ["H", 0.6017, 0.545, 0.2593], ["H", 0.442, 0.7578, 0.1932], ["H", 0.4121, 0.0491, 0.209], ["H", 0.9312, 0.1817, 0.2505], ["H", 0.1585, 0.0559, 0.9163], ["H", 0.2196, 0.837, 0.8479], ["H", 0.5525, 0.6861, 0.9235], ["H", 0.4204, 0.7104, 0.8466]]}, "structure_after_r2scan": {"lattice_angstrom": [[10.97, 0.0, 0.0], [-5.485, 9.5, 0.0], [0.0, 0.0, 25.446]], "sites_fractional": [["W", 0.1164, 0.5752, 0.0596], ["S", 0.7834, 0.2421, 0.9976], ["S", 0.7825, 0.2413, 0.1212], ["W", 0.2818, 0.9071, 0.059], ["S", 0.9497, 0.5751, 0.998], ["S", 0.9495, 0.5744, 0.1214], ["W", 0.1157, 0.074, 0.0593], ["S", 0.7837, 0.7412, 0.9979], ["S", 0.7828, 0.7417, 0.1213], ["W", 0.2818, 0.4079, 0.0597], ["S", 0.9495, 0.075, 0.9976], ["S", 0.9495, 0.0745, 0.1211], ["W", 0.4488, 0.7418, 0.0588], ["S", 0.1157, 0.408, 0.9979], ["S", 0.1159, 0.4084, 0.1216], ["W", 0.4495, 0.2421, 0.0591], ["S", 0.1152, 0.9071, 0.9976], ["S", 0.1169, 0.9084, 0.1214], ["W", 0.6165, 0.5747, 0.0595], ["S", 0.2822, 0.2417, 0.9979], ["S", 0.2825, 0.241, 0.1211], ["W", 0.7833, 0.9082, 0.0592], ["S", 0.4486, 0.5736, 0.9984], ["S", 0.4494, 0.5756, 0.121], ["W", 0.6166, 0.0753, 0.0589], ["S", 0.2819, 0.7409, 0.9969], ["S", 0.2828, 0.7416, 0.1203], ["W", 0.7828, 0.4082, 0.0595], ["S", 0.4492, 0.075, 0.9974], ["S", 0.4491, 0.0747, 0.1201], ["W", 0.95, 0.7416, 0.0599], ["S", 0.6166, 0.4087, 0.9976], ["S", 0.6159, 0.4079, 0.1213], ["W", 0.9494, 0.2415, 0.0596], ["S", 0.6168, 0.9088, 0.9974], ["S", 0.6162, 0.9085, 0.1204], ["O", 0.0846, 0.5821, 0.7615], ["Hf", 0.5236, 0.6733, 0.442], ["Hf", 0.2069, 0.4758, 0.5032], ["Mg", 0.3061, 0.8247, 0.5732], ["O", 0.4145, 0.0341, 0.2471], ["Mg", 0.1463, 0.1415, 0.4589], ["O", 0.3606, 0.6802, 0.7136], ["O", 0.8571, 0.3593, 0.575], ["Mg", 0.2909, 0.7446, 0.3902], ["O", 0.9923, 0.0822, 0.7788], ["Mg", 0.5711, 0.3651, 0.4147], ["O", 0.5869, 0.714, 0.8888], ["O", 0.4264, 0.5752, 0.5181], ["Mg", 0.9015, 0.3994, 0.7642], ["O", 0.9523, 0.9394, 0.5867], ["Mg", 0.7084, 0.4027, 0.5359], ["O", 0.169, 0.8271, 0.6945], ["O", 0.6904, 0.9344, 0.7039], ["Mg", 0.8261, 0.9076, 0.7548], ["O", 0.1426, 0.7466, 0.2127], ["O", 0.4474, 0.9768, 0.7359], ["O", 0.4793, 0.2563, 0.6944], ["Mg", 0.2618, 0.3983, 0.3989], ["O", 0.2692, 0.3364, 0.4784], ["Mg", 0.6758, 0.5832, 0.3467], ["O", 0.4019, 0.0349, 0.6211], ["Hf", 0.8861, 0.2208, 0.5275], ["O", 0.238, 0.3905, 0.3196], ["O", 0.7867, 0.5044, 0.4002], ["Hf", 0.6049, 0.9885, 0.3545], ["O", 0.5761, 0.5341, 0.7046], ["Mg", 0.5681, 0.2545, 0.6256], ["Hf", 0.5501, 0.7067, 0.6985], ["O", 0.8871, 0.2396, 0.7256], ["O", 0.9882, 0.9518, 0.3379], ["Mg", 0.5946, 0.0425, 0.5971], ["Hf", 0.2716, 0.7575, 0.7639], ["O", 0.9854, 0.1147, 0.5063], ["O", 0.8107, 0.4988, 0.7217], ["O", 0.2207, 0.0868, 0.7511], ["O", 0.9602, 0.1378, 0.2703], ["Mg", 0.438, 0.4005, 0.5237], ["O", 0.1195, 0.7867, 0.3115], ["O", 0.2416, 0.3484, 0.6952], ["O", 0.7976, 0.0306, 0.3777], ["O", 0.42, 0.5729, 0.6312], ["Hf", 0.0376, 0.8656, 0.6363], ["O", 0.0864, 0.2061, 0.3979], ["O", 0.1869, 0.9992, 0.4263], ["Hf", 0.545, 0.7134, 0.5739], ["O", 0.1923, 0.867, 0.8137], ["O", 0.385, 0.9478, 0.3444], ["Hf", 0.2882, 0.8197, 0.2642], ["O", 0.5108, 0.8657, 0.4246], ["Hf", 0.6915, 0.6801, 0.8344], ["O", 0.6196, 0.8656, 0.3032], ["O", 0.622, 0.4389, 0.6001], ["Hf", 0.5409, 0.0553, 0.4735], ["O", 0.7661, 0.0462, 0.5737], ["O", 0.9313, 0.8378, 0.4695], ["O", 0.3421, 0.2738, 0.5835], ["O", 0.5742, 0.3528, 0.3337], ["O", 0.5415, 0.5601, 0.2826], ["Mg", 0.8782, 0.9126, 0.4045], ["O", 0.1643, 0.0832, 0.8795], ["Mg", 0.9118, 0.2955, 0.6475], ["O", 0.285, 0.1532, 0.3194], ["O", 0.9601, 0.4041, 0.3714], ["Mg", 0.1111, 0.184, 0.3219], ["Mg", 0.9666, 0.5222, 0.4334], ["Mg", 0.7854, 0.6305, 0.4597], ["O", 0.1824, 0.0557, 0.5245], ["Mg", 0.9803, 0.6463, 0.2588], ["O", 0.7551, 0.1529, 0.4663], ["Hf", 0.1236, 0.8552, 0.4854], ["Hf", 0.6738, 0.1081, 0.7256], ["Mg", 0.113, 0.4727, 0.3129], ["O", 0.1828, 0.0768, 0.649], ["O", 0.8917, 0.8221, 0.8194], ["O", 0.4155, 0.7554, 0.2231], ["Hf", 0.0057, 0.5746, 0.5771], ["O", 0.4738, 0.4902, 0.3942], ["Mg", 0.2346, 0.513, 0.6669], ["Mg", 0.4158, 0.39, 0.6518], ["O", 0.5147, 0.1652, 0.4249], ["Mg", 0.0081, 0.618, 0.6972], ["O", 0.6085, 0.457, 0.4852], ["O", 0.3615, 0.7477, 0.8275], ["Mg", 0.4572, 0.6772, 0.2845], ["O", 0.6285, 0.4865, 0.8182], ["O", 0.6618, 0.7801, 0.5056], ["O", 0.6756, 0.1791, 0.3242], ["O", 0.6875, 0.7516, 0.6319], ["O", 0.4825, 0.8421, 0.5907], ["O", 0.9524, 0.456, 0.2724], ["Mg", 0.7252, 0.5872, 0.6491], ["Mg", 0.83, 0.9665, 0.3045], ["Hf", 0.6219, 0.3963, 0.7501], ["O", 0.7053, 0.7262, 0.403], ["O", 0.3463, 0.9369, 0.5079], ["Hf", 0.3313, 0.0405, 0.6957], ["Mg", 0.8544, 0.9181, 0.5214], ["Hf", 0.1745, 0.9608, 0.3506], ["O", 0.1283, 0.7225, 0.4328], ["O", 0.0558, 0.5047, 0.6489], ["O", 0.3011, 0.5853, 0.4311], ["Mg", 0.9198, 0.2269, 0.4079], ["O", 0.1977, 0.6226, 0.5505], ["Mg", 0.4095, 0.3752, 0.3168], ["Hf", 0.0948, 0.1548, 0.7083], ["Hf", 0.0927, 0.9904, 0.8141], ["O", 0.6813, 0.2579, 0.7754], ["Hf", 0.1235, 0.1614, 0.5769], ["O", 0.9191, 0.6516, 0.6339], ["O", 0.9904, 0.1602, 0.6428], ["O", 0.1036, 0.3354, 0.5643], ["O", 0.9321, 0.9043, 0.6939], ["O", 0.6359, 0.7441, 0.7733], ["O", 0.0102, 0.3874, 0.4738], ["Mg", 0.4766, 0.1521, 0.3145], ["O", 0.5744, 0.1795, 0.5426], ["O", 0.803, 0.5795, 0.2938], ["Mg", 0.8234, 0.965, 0.6374], ["Hf", 0.7997, 0.4048, 0.3268], ["O", 0.6831, 0.1792, 0.655], ["O", 0.2877, 0.6691, 0.3164], ["Mg", 0.3607, 0.1021, 0.5542], ["O", 0.1169, 0.804, 0.5708], ["O", 0.9017, 0.5748, 0.5101], ["H", 0.6153, 0.5651, 0.2602], ["H", 0.4929, 0.8243, 0.2025], ["H", 0.4161, 0.0654, 0.2116], ["H", 0.9396, 0.204, 0.2536], ["H", 0.1939, 0.1495, 0.9078], ["H", 0.2278, 0.8621, 0.848], ["H", 0.5308, 0.667, 0.9193], ["H", 0.4323, 0.7378, 0.8462]]}, "definitions": "The barrier for holes is the channel's valence edge less the insulator's, and that for electrons is the insulator's conduction edge less the channel's. By our own rule, the glass's valence edge passes over one filled level for every 20 anions, which in oxides usually puts it 0.2 to 0.7 eV under the highest, and with nitrogen can put it further. Its conduction edge passes over up to as many empty levels that are spread over fewer than ten atoms.", "run_times": ["r²SCAN and HSE06 on the channel in our DFT code, 2 runs (3 to 12 atoms): 22 to 28 s each on 16 vCPUs (AMD EPYC, Intel Xeon).", "melt, quench and vibrations of the glass with PET-MAD, 6 runs (113 atoms): 3,678 to 3,972 s each on 4 vCPUs (AMD EPYC).", "r²SCAN relaxation of the glass in our DFT code, 6 runs (113 atoms): 161 to 482 s each on 16 vCPUs (AMD EPYC, Intel Xeon).", "levels of the glass in our DFT code, once with HSE06 and twice with dielectric-dependent PBE0, 6 runs (113 atoms): 420 to 601 s each on 16 vCPUs (AMD EPYC).", "melt and quench of the film with PET-MAD, 16 runs (137 atoms): 1,039 to 3,076 s each on 4 vCPUs (AMD EPYC, Intel Xeon).", "relaxation of the sheet on the film with PET-MAD and D3, 16 runs (173 atoms): 368 to 714 s each on 4 vCPUs (AMD EPYC).", "r²SCAN+rVV10 relaxation of the stack in our DFT code, 16 runs (173 atoms): 63 to 278 s each on 16 vCPUs (AMD EPYC, Intel Xeon)."]}